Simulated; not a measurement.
{"formula": "RbTcF6", "space_group": "R-3m", "property": "magnetic ground state among collinear orders", "method": {"name": "r²SCAN", "program": "dft", "known_error": "On insulators without a U in our tests, it told rightly whether a magnet has a net moment or is an antiferromagnet in 124 of 135, missed measured ordered moments by 0.4 μB on average, and gave an order to 9 of 22 that really have none. Its competing phases and elements may have used any of our builds. Put on one zero, their energies agreed within 0.13 meV per atom in nine of ten, but about one magnetic run in fifty ended in another state."}, "notes": ["The moments are spins alone, and a site's is that within a sphere whose radius is about 0.4 of its atom's shortest bond. That holds only a third to three quarters of a 4d or 5d ion's spin."], "caution": "Some of these results are doubtful; see the notes after them.", "values": {"magnetic_order": "ferromagnetic", "kind_of_order_is_decided_in_this_method": false, "net_moment_μB_per_formula_unit": 2.0, "magnetisation_T": 0.18, "site_moments_μB": {"Tc": 1.08, "F": [0.1, 0.03]}, "list_of_orders_from_another_structure_or_filling": [{"order": "parallel spins", "energy_meV_per_magnetic_atom": 0}, {"order": "spins opposed in none of the Tc–Tc pairs at 5.01 Å and half at 5.19 Å", "energy_meV_per_magnetic_atom": 0.9}, {"order": "spins opposed in all of the Tc–Tc pairs at 5.01 Å and none at 5.19 Å", "energy_meV_per_magnetic_atom": 1.7}, {"order": "spins opposed in none of the Tc–Tc pairs at 5.01 Å and all at 5.19 Å", "energy_meV_per_magnetic_atom": 1.9}]}, "structure": {"cell": {"a": 7.72, "c": 7.607}, "sites": [["Rb", "3a", 0, 0, 0], ["Tc", "3b", 0, 0, 0.5], ["F", "18h", 0.1136, 0.8864, 0.6451]], "relaxed_in": "r²SCAN", "starting_structure": "a calculated one from the Alexandria database"}, "ground_state": {"method": "r²SCAN", "program": "dft", "energy_above_hull_meV_per_atom": 0}, "notes_on_the_results": {"notes": ["By their coarse meshes of k-points, the list's energies can be several meV off.", "The runs in the list of orders had another structure, spin state or filling of the orbitals than the ground state, so their energies don't measure the coupling of its spins.", "The magnetic order is undecided, since the lowest states are too close to rank with confidence. One of them has opposed spins and no net moment, and the values are for another.", "This is the lowest state found from 13 collinear starts. The list's distances and energies, per Tc, are from rougher runs with fewer k-points, on one structure close to the final one. With the two compared states relaxed and with the full k-points, the best other state lies 0.9 meV per Tc higher. In the rougher runs, an opposed order at +3.4 meV per Tc has a gap in r²SCAN that is 0.14 eV wider than parallel spins'. The list leaves out further states, from +3.4 up.", "Parallel spins gain 74 meV per Tc on leaving the crystal's symmetry, under which the electrons share a degenerate level's orbitals equally. That comes from filling some of those orbitals rather than others, together with the distortion, and mostly from the filling if the atoms hardly move.", "A distortion to a lower symmetry strains the crystal by up to 2.4% and shifts atoms by up to 0.03 Å, which is averaged out in the structure that is given. Before that averaging, Tc has 6 F (4 at 1.86 and 2 at 1.91 Å).", "Without a U, the gap in r²SCAN of a compound with moments on an open d shell can be several times too narrow."]}}